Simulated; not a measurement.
{"conductor": "RhAl (CsCl type)", "grain_boundary": "asymmetric 33.6° boundary (-2 -13 5)/(-3 -3 2) (Σ33)", "series": ["Asymmetric high-angle grain boundaries in RhAl (CsCl type)", "The asymmetric 33.6° boundary (-2 -13 5)/(-3 -3 2) (Σ33) in cubic conductors"], "method_of_the_energies": "Plane-wave PAW DFT in our DFT code, at 0 K, without vibrations or spin–orbit coupling. The periodic cell has 310 atoms, and two boundaries about 17 Å apart, which an inversion makes alike. r²SCAN relaxed its atoms (to 0.015 eV/Å, on a coarser mesh, and without the program's test for saddles) and its third vector. The energies are single points on a mesh of 16 k-points in the whole zone, in a single layer along the normal, with a Gaussian smearing of 0.15 eV extrapolated to none, and with the search for lower electronic states on. Those in PBEsol and RPBE are on r²SCAN's structures, scaled evenly to each method's own bulk volume. The plane waves fade out smoothly around 450 eV in r²SCAN, 450 eV in PBEsol and 450 eV in RPBE. The boundary's energy is the excess over the perfect crystal, on the same k-points in the plane, so that much of their error cancels.", "method_of_the_resistance": "Landauer transmission at zero bias between two semi-infinite perfect crystals, from plane-wave PAW DFT in our DFT code, in r²SCAN, PBEsol and LAK (the meta-GGA of Lebeda, Aschebrock and Kümmel), all on one structure. The junction's potential comes from a slab of 444 atoms, with about 15 Å or more of each crystal, k-points that span 38 Å or more, a Gaussian smearing of 0.1 eV and no search for lower electronic states. Each crystal's potential comes from a bulk run of its own. The plane waves fade out smoothly around 450 eV in r²SCAN, 360 eV in PBEsol and 570 eV in LAK. The conductance per area, G, is averaged over the electrons' energies at 300 K, with the atoms at rest, and is summed over 42 inequivalent k-points in r²SCAN, on a fixed mesh of 10×8. With G₁ and G₂ the perfect crystals' ballistic conductances, the specific resistance is 1/G − (1/G₁ + 1/G₂)/2, a formula that takes the arriving electrons' directions to be randomised. 1 fΩ m² is 10⁻¹⁵ Ω m². The junction is one boundary of the periodic cell, cut midway to the next on each side, and not relaxed again. The program's second, refined self-consistent run was left out.", "structure_found_by": "Learned potentials only proposed the structures. 4 independent searches, and one more from their best, made 12,878 trials on the learned NEP89 and PET-MAD-XS, many with annealing, that varied the grains' slide and the boundary's number of atoms, and exchanged unlike atoms, at the crystal's own composition. The learned PET-MAD ranked the best, and another learned potential annealed the lowest again. r²SCAN relaxed 9 candidates, and this is the lowest that ended soundly, as the relaxation's mesh ranked them. No larger repeat was tried, and the search kept the boundary to a layer about 10 Å thick.", "tests": "These tests began from our usual meshes, which have a single layer of k-points along the normal. We tested one randomly drawn high-angle boundary in each of nine conductors, in r²SCAN. Grains about 1.7 times as thick changed the energy by at most 3%. Outside MoSi2, they changed the resistance by 4% in Cu and by under 2% in the rest. In six, 18 Å of each crystal in place of 11, and a finer sum over k-points, each changed the resistance by under 1%. MoSi2's changed by 7% with a longer slab and by 2% with a finer sum. Searches twice as long, from other seeds, changed the energy by at most 1.9% for eight boundaries in elemental metals and eight in compounds, but two of their resistances by 5 and 9%. For one boundary each in CoAl, RhAl, IrAl, NiSi and NiSi2, 22 Å of each crystal in place of 15 changed the resistance by at most 0.4%, though a crystal's potential had strayed by up to 0.5 eV. On 15 ordered grain boundaries in 11 conductors, 25 Å of each crystal in the slab changed the resistance by at most 0.5%. As a second code, SIESTA with TBtrans repeated 21 of our smaller general boundaries and faults in PBEsol, on the same structures and by the same formula. Of those, 9 had guests, and all were drawn at random. Our DFT code's whole resistance differed from SIESTA's by a median 0.9%, and by at most 19%.", "lab_check": "We found no usable measurement of the resistance of a boundary or fault in such a compound. On elemental metals' clean boundaries this method missed its lab check, as in earlier studies, since real polycrystals resisted up to several times as much. These energies haven't been compared with measurements.", "geometry": {"chosen": "At random, from the boundaries with unlike planes on the two sides that fit a small periodic cell, are turned by over 15° and lie over 10° from a symmetric one, leaving out those near Σ3 to Σ11. It stands for a general boundary, but isn't a draw from a real film's.", "lower grain": {"plane": "(-2 -13 5)", "along_x": "[-1 -1 -3]"}, "upper grain": {"plane": "(-3 -3 2)", "along_x": "[-1 -1 -3]"}, "disorientation_deg": 33.6, "that_smallest_equivalent_rotation's_axis_from_the_boundary's_normal_deg": 90, "sigma": 33, "largest_strain_of_either_grain_in_the_plane_percent": 0.0, "r²SCAN_lattice_constants_A": [2.979, 2.979, 2.979]}, "doubts": ["Some of these results are doubtful; see the notes after them."], "energy_J_m2": {"r²SCAN": 1.69, "PBEsol": 1.63, "RPBE": 1.42}, "resistance": {"r²SCAN": {"specific_resistance_fOhm_m2": 3.65, "conductance_per_fOhm_m2": 0.1677, "perfect_crystal's_ballistic_conductance_per_fOhm_m2": {"lower grain": 0.442, "upper grain": 0.424}, "percent_of_channels_reflected": {"lower grain": 62.0, "upper grain": 60.5}, "percent_that_must_reflect_for_want_of_a_channel_at_the_same_wavevector_of_this_cell": {"lower grain": 8.0, "upper grain": 4.0}, "change_in_the_resistance_on_every_other_k_point_percent": 2.5}, "PBEsol": {"specific_resistance_fOhm_m2": 3.5, "conductance_per_fOhm_m2": 0.1735, "perfect_crystal's_ballistic_conductance_per_fOhm_m2": {"lower grain": 0.452, "upper grain": 0.432}, "percent_of_channels_reflected": {"lower grain": 61.6, "upper grain": 59.8}, "percent_that_must_reflect_for_want_of_a_channel_at_the_same_wavevector_of_this_cell": {"lower grain": 7.0, "upper grain": 3.0}, "change_in_the_resistance_on_every_other_k_point_percent": 3.0}, "LAK": {"specific_resistance_fOhm_m2": 3.96, "conductance_per_fOhm_m2": 0.1574, "perfect_crystal's_ballistic_conductance_per_fOhm_m2": {"lower grain": 0.425, "upper grain": 0.411}, "percent_of_channels_reflected": {"lower grain": 63.0, "upper grain": 61.7}, "percent_that_must_reflect_for_want_of_a_channel_at_the_same_wavevector_of_this_cell": {"lower grain": 8.0, "upper grain": 5.0}, "change_in_the_resistance_on_every_other_k_point_percent": 1.5}}, "its_range_across_methods_as_percent_of_their_mean": 12.5, "resistivity_that_one_such_boundary_across_a_line_every_10_nm_would_add_uOhm_cm": {"r²SCAN": 36.5, "PBEsol": 35.0, "LAK": 39.6}, "resistance_over_that_of_a_wall_that_scatters_every_electron_at_random": {"r²SCAN": 1.6, "PBEsol": 1.5, "LAK": 1.7}, "copper_by_the_same_methods": {"of": "the same boundary", "specific_resistance_fOhm_m2": {"r²SCAN": 0.208, "PBEsol": 0.207, "LAK": 0.214}, "this_one's_over_that": {"r²SCAN": 18, "PBEsol": 17, "LAK": 19}}, "another_form_of_this_boundary": {"about": "In r²SCAN, the next form, as the relaxation's mesh ranked them.", "energy_J_m2": 1.71, "specific_resistance_fOhm_m2": 3.44}, "the_boundary": {"about": "In r²SCAN, against the perfect crystal with as many atoms. An atom is disturbed if its dozen or so nearest neighbours lie, as a root mean square, over 0.26 Å from their places on either side, where one of the wrong element counts as missing.", "repeat's_area_A2": 124.8, "excess_volume_A3_per_A2": 0.43, "disturbed_atoms_per_nm2": 37.6, "thickness_of_their_layer_A": 6.5, "change_in_pairs_within_2.78_A_per_nm2": {"Al–Al": 5.6, "Al–Rh": -38.5, "Rh–Rh": 4.0}, "shortest_distances_A": {"Al–Al": {"here": 2.54, "in_the_bulk": 2.98}, "Al–Rh": {"here": 2.39, "in_the_bulk": 2.58}, "Rh–Rh": {"here": 2.58, "in_the_bulk": 2.98}}, "roomiest_hole's_distance_to_its_atoms_A": {"here": 2.08, "in_the_bulk": 1.67}}, "structure": {"repeat_in_the_plane_A": [[9.8787, 0.0, 0.0], [0.0, 12.6369, 0.0]], "lower_crystal": {"fills_the_heights_below_A": 0.0, "vectors_A": [[-9.8787, 0.0, 0.0], [0.0, -12.6369, 0.0], [-4.4903, 4.9144, 0.2117]], "atoms_A": [["Rh", 9.43, 3.159, 0.953], ["Al", 7.185, 3.861, -0.106]]}, "atoms_between_A": [["Al", 2.695, 8.771, 0.103], ["Rh", 7.636, 8.771, 0.106], ["Rh", 3.14, 1.052, 0.296], ["Al", 8.085, 1.054, 0.328], ["Al", 3.589, 5.971, 0.532], ["Rh", 8.535, 5.971, 0.532], ["Rh", 4.048, 10.882, 0.738], ["Al", 8.985, 10.88, 0.744], ["Al", 4.489, 3.164, 0.95], ["Rh", 9.439, 3.171, 0.97], ["Rh", 4.949, 8.076, 1.17], ["Al", 0.004, 8.075, 1.172], ["Rh", 0.458, 0.355, 1.364], ["Al", 5.398, 0.356, 1.382], ["Rh", 5.83, 5.267, 1.564], ["Al", 0.899, 5.275, 1.603], ["Rh", 1.355, 10.183, 1.773], ["Al", 6.301, 10.178, 1.824], ["Rh", 6.754, 2.463, 2.006], ["Al", 1.806, 2.468, 2.02], ["Rh", 2.249, 7.376, 2.207], ["Al", 7.192, 7.368, 2.247], ["Al", 2.717, 12.295, 2.437], ["Rh", 7.654, 12.292, 2.445], ["Rh", 3.136, 4.579, 2.64], ["Al", 8.084, 4.593, 2.665], ["Rh", 8.549, 9.49, 2.852], ["Al", 3.611, 9.486, 2.866], ["Rh", 4.052, 1.765, 3.02], ["Al", 9.003, 1.776, 3.084], ["Rh", 9.442, 6.683, 3.281], ["Al", 4.503, 6.675, 3.32], ["Rh", 4.965, 11.588, 3.475], ["Al", 0.046, 11.599, 3.498], ["Al", 5.406, 3.882, 3.688], ["Rh", 0.458, 3.884, 3.741], ["Al", 0.927, 8.804, 3.936], ["Rh", 5.869, 8.779, 3.937], ["Rh", 1.375, 1.066, 4.087], ["Al", 6.294, 1.046, 4.149], ["Rh", 6.727, 5.958, 4.295], ["Al", 1.774, 5.989, 4.391], ["Rh", 2.308, 10.91, 4.544], ["Al", 7.254, 10.897, 4.628], ["Rh", 7.664, 3.196, 4.768], ["Al", 2.704, 3.194, 4.78], ["Rh", 3.161, 8.102, 4.958], ["Al", 8.129, 8.121, 4.997], ["Rh", 8.588, 0.394, 5.151], ["Al", 3.607, 0.327, 5.257], ["Rh", 4.057, 5.26, 5.365], ["Al", 8.99, 5.254, 5.474], ["Rh", 9.596, 10.268, 5.604], ["Al", 4.613, 10.217, 5.61], ["Rh", 4.946, 2.486, 5.687], ["Al", 0.04, 2.489, 5.908], ["Rh", 0.452, 7.477, 6.063], ["Rh", 5.82, 12.296, 6.231], ["Al", 5.336, 7.607, 6.248], ["Al", 0.962, 12.339, 6.333], ["Rh", 1.337, 4.534, 6.569], ["Al", 6.232, 4.46, 6.595], ["Rh", 7.064, 9.562, 6.739], ["Rh", 2.355, 1.767, 6.76], ["Al", 7.182, 1.789, 6.762], ["Al", 2.219, 9.606, 6.769], ["Rh", 7.519, 6.586, 6.897], ["Al", 2.656, 6.573, 6.907], ["Al", 8.005, 11.853, 7.361], ["Rh", 8.432, 3.87, 7.845], ["Rh", 9.45, 1.114, 7.883], ["Al", 9.803, 9.836, 8.016], ["Al", 9.834, 6.009, 8.029], ["Rh", 4.867, 5.946, 8.055], ["Rh", 4.747, 10.067, 8.074], ["Al", 3.579, 3.695, 8.15], ["Rh", 5.016, 1.6, 8.159], ["Al", 3.561, 12.223, 8.382], ["Al", 3.639, 8.043, 8.808], ["Rh", 8.531, 7.973, 8.816], ["Al", 7.166, 5.785, 9.215], ["Rh", 2.24, 5.779, 9.232], ["Al", 7.097, 10.014, 9.235], ["Rh", 2.164, 10.102, 9.259], ["Al", 0.793, 3.601, 9.273], ["Al", 7.298, 1.582, 9.293], ["Rh", 2.259, 1.606, 9.376], ["Al", 0.811, 12.2, 9.644], ["Rh", 5.873, 3.723, 9.816], ["Al", 0.938, 7.94, 9.843], ["Rh", 5.87, 12.123, 9.875], ["Rh", 5.839, 7.927, 9.954], ["Rh", 9.47, 5.765, 10.496], ["Al", 4.5, 5.783, 10.509], ["Al", 4.492, 1.602, 10.528], ["Rh", 9.444, 10.074, 10.537], ["Al", 4.468, 10.067, 10.539], ["Rh", 9.502, 1.664, 10.569], ["Al", 8.122, 3.709, 10.994], ["Al", 8.122, 12.155, 11.021], ["Rh", 3.157, 3.714, 11.126], ["Rh", 3.132, 12.128, 11.173], ["Al", 8.114, 7.923, 11.184], ["Rh", 3.122, 7.906, 11.213], ["Al", 1.811, 5.779, 11.746], ["Al", 1.793, 10.044, 11.767], ["Rh", 6.773, 1.615, 11.77], ["Rh", 6.782, 5.801, 11.774], ["Al", 1.822, 1.617, 11.792], ["Rh", 6.764, 10.044, 11.792], ["Al", 5.404, 3.709, 12.323], ["Al", 5.405, 12.14, 12.348], ["Al", 5.418, 7.922, 12.392], ["Rh", 0.468, 3.727, 12.41], ["Rh", 0.455, 12.132, 12.414], ["Rh", 0.473, 7.91, 12.45], ["Al", 9.009, 1.61, 13.021], ["Al", 9.013, 5.803, 13.023], ["Al", 9.006, 10.036, 13.032], ["Rh", 4.077, 5.816, 13.053], ["Rh", 4.082, 1.604, 13.056], ["Rh", 4.063, 10.02, 13.066], ["Al", 2.721, 3.712, 13.625], ["Al", 2.714, 12.133, 13.651], ["Rh", 7.649, 3.708, 13.658], ["Rh", 7.648, 12.141, 13.669], ["Rh", 7.656, 7.921, 13.69], ["Al", 2.717, 7.917, 13.7], ["Al", 6.318, 1.604, 14.29], ["Al", 6.315, 5.808, 14.293], ["Al", 6.312, 10.034, 14.299], ["Rh", 1.381, 1.602, 14.31], ["Rh", 1.385, 5.814, 14.321], ["Rh", 1.377, 10.028, 14.327], ["Al", 0.028, 3.71, 14.899], ["Al", 0.023, 12.135, 14.918], ["Rh", 4.967, 3.709, 14.93], ["Rh", 4.963, 12.132, 14.941], ["Al", 0.029, 7.918, 14.948], ["Rh", 4.971, 7.919, 14.954], ["Rh", 8.564, 1.604, 15.564], ["Al", 3.623, 1.602, 15.569], ["Rh", 8.56, 5.815, 15.569], ["Al", 3.624, 5.811, 15.574], ["Rh", 8.559, 10.027, 15.575], ["Al", 3.621, 10.028, 15.584], ["Al", 7.212, 3.707, 16.183], ["Al", 7.214, 12.134, 16.196], ["Rh", 2.276, 3.705, 16.197], ["Rh", 2.274, 12.134, 16.21], ["Al", 7.214, 7.92, 16.218], ["Rh", 2.276, 7.919, 16.227], ["Al", 0.929, 1.6, 16.834], ["Rh", 5.868, 1.601, 16.834], ["Al", 0.928, 5.814, 16.839], ["Rh", 5.868, 5.814, 16.839], ["Al", 0.928, 10.027, 16.844], ["Rh", 5.867, 10.027, 16.844]], "upper_crystal": {"fills_the_heights_above_A": 17.156, "vectors_A": [[0.0, 4.2123, 0.0], [-9.8787, 0.0, 0.0], [3.5923, -2.1062, 0.635]], "atoms_A": [["Rh", 3.173, 5.814, 18.109], ["Al", 0.928, 5.814, 16.839]]}}, "notes_on_the_results": {"doubts": ["In r²SCAN another form, within 0.01 J/m² of this one, resists 6% less."]}, "run_times": ["r²SCAN relaxation of the bulk, in our DFT code (2 atoms): 7 s on 16 vCPUs (AMD EPYC).", "search for the boundary's low forms, on the learned potentials NEP89, PET-MAD-XS and PET-MAD, 5 runs: 6,989 to 7,049 s each on 32 vCPUs (AMD EPYC).", "anneals by molecular dynamics, and relaxations with a learned potential, and not DFT, 3 runs (296 to 310 atoms): 471 to 523 s each on one shared H100.", "r²SCAN relaxation of a form of the boundary, in our DFT code, 9 runs (288 to 310 atoms): 172 to 543 s each on 16 vCPUs (AMD EPYC, Intel Xeon, Intel Xeon 6975P-C).", "r²SCAN single points of the grains' perfect crystals, in our DFT code (2 atoms): 9 s on 16 vCPUs (Intel Xeon 6975P-C).", "r²SCAN single point of the bicrystal, in our DFT code, 2 runs (304 to 310 atoms): 107 to 116 s each on one H100.", "r²SCAN single points of the grains' perfect crystals, in our DFT code (2 atoms): 23 s on one H100.", "PBEsol relaxation of the bulk, in our DFT code (2 atoms): 8 s on one H200.", "PBEsol single point of the bicrystal, in our DFT code (310 atoms): 57 s on one H100.", "PBEsol single points of the grains' perfect crystals, in our DFT code (2 atoms): 12 s on one H100.", "RPBE relaxation of the bulk, in our DFT code (2 atoms): 7 s on one H200.", "RPBE single point of the bicrystal, in our DFT code (310 atoms): 34 s on one H100.", "RPBE single points of the grains' perfect crystals, in our DFT code (2 atoms): 12 s on one H100.", "r²SCAN transmission in our DFT code, 2 runs (438 to 444 atoms): 241 s each on one H100.", "PBEsol transmission in our DFT code (444 atoms): 215 s on one H100.", "LAK transmission in our DFT code (444 atoms): 610 s on one H100."]}